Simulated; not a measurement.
{"formula": "Ti3Al5", "space_group": "I4/mmm", "property": "Bader charges", "method": {"name": "r²SCAN, with Bader's analysis of the density", "program": "our DFT code", "known_error": "In our tests on over 100 crystals, our DFT code's and VASP's mean charges of an element differed by 0.01 e in the median, and by about 0.3 e at most, in perchlorates, where our DFT code's match a calculation with all the electrons."}, "notes": ["Sites are numbered by element in the order of the structure's list, and are given only where an element's atoms differ by 0.05 e or more.", "A Bader charge is not an oxidation state: in a salt it's usually smaller, and in an alloy it also counts how the atoms share the space.", "Our own script averages the atoms' charges, and gives any maximum of the density on a bond between two like atoms of a non-metal or metalloid to those atoms.", "Electrons between the atoms, as in an electride, count as an atom's unless the density has a maximum there."], "structure": {"cell": {"a": 3.928, "c": 16.369}, "sites": [["Ti", "2a", 0, 0, 0], ["Ti", "4e", 0, 0, 0.2432], ["Al", "2b", 0, 0, 0.5], ["Al", "8g", 0, 0.5, 0.1257]], "relaxed_in": "r²SCAN", "starting_structure": "a calculated one from the Alexandria database"}, "values": {"mean_charges_e": {"Ti": 0.8, "Al": -0.48}, "charges_of_unlike_sites_e": {"Ti1": 0.89, "Ti2": 0.75, "Al1": -0.4, "Al2": -0.5}, "mean_basin_volumes_Å3": {"Ti": 12.6, "Al": 17.7}}, "ground_state": {"method": "r²SCAN", "program": "our DFT code", "energy_above_hull_meV_per_atom": 8, "magnetic_order": "none"}, "run_times": {"this_property": ["Our DFT code, r²SCAN single point with Bader charges (8 atoms, 675 k-points): 19 s on 4 vCPUs (AMD EPYC)."]}}